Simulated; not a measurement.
{"formula": "Na6HfO5", "space_group": "I4mm", "property": "electric field gradients and quadrupole couplings", "method": {"name": "r²SCAN", "program": "dft", "known_error": "In our tests on 74 crystals, 83 quadrupole couplings of various elements lay typically 10% from the measured ones, and within 25% four times in five, though small ones can be far off."}, "notes": ["The gradients are for atoms at rest. Vzz is the tensor's principal value of largest size. A coupling is the size of eQVzz/h, for the isotope's tabulated quadrupole moment Q (Stone, IAEA, INDC(NDS)-0833, 2021). A site's number counts its element's sites in the structure's order.", "Spin–orbit coupling is left out, which can move the gradients at and beside Hf. In our tests it moved some heavy elements' by next to nothing, and Bi's in Bi₂Se₃ by over half.", "The remaining notes are on the crystal's structure and ground state.", "The gap in r²SCAN is typically 20 to 30% too narrow, by our tests."], "caution": "Some of these results are doubtful; see the notes after them.", "structure": {"cell": {"a": 7.625, "c": 5.421}, "sites": [["Na", "4b", 0, 0.5, 0], ["Na", "8c", 0.1989, 0.1989, 0.1044], ["Hf", "2a", 0, 0, 0.6576], ["O", "2a", 0, 0, 0.2946], ["O", "8d", 0.2633, 0, 0.7598]], "relaxed_in": "r²SCAN", "starting_structure": "a calculated one, made by putting other elements into a structure from the Materials Project or the Crystallography Open Database and relaxing it with the learned potential PET-OMat"}, "values": {"sites": {"Na1": {"Vzz_1e21_V_per_m2": 0.102, "asymmetry": 0.82, "Vzz_axis": "at right angles to c", "isotope": "23Na", "quadrupole_coupling_size_MHz": 0.257, "highest_NQR_line_MHz": 0.142}, "Na2": {"Vzz_1e21_V_per_m2": -1.51, "asymmetry": 0.03, "Vzz_axis": "at 53° to its shortest bond (to O)", "isotope": "23Na", "quadrupole_coupling_size_MHz": 3.81, "highest_NQR_line_MHz": 1.9}, "Hf": {"Vzz_1e21_V_per_m2": 26.8, "asymmetry": 0.0, "isotope": "177Hf", "quadrupole_coupling_size_MHz": 2180, "highest_NQR_line_MHz": 467}, "O1": {"Vzz_1e21_V_per_m2": -0.87, "asymmetry": 0.0, "isotope": "17O", "quadrupole_coupling_size_MHz": 0.539, "highest_NQR_line_MHz": 0.162}, "O2": {"Vzz_1e21_V_per_m2": 1.26, "asymmetry": 0.3, "isotope": "17O", "quadrupole_coupling_size_MHz": 0.781, "highest_NQR_line_MHz": 0.23}}}, "ground_state": {"method": "r²SCAN", "program": "dft", "energy_above_hull_meV_per_atom": 15, "magnetic_order": "none"}, "notes_on_the_results": {"notes": ["Where the asymmetry is near 1, Vzz's sign and axis say little."]}, "run_times": {"this_property": ["r²SCAN single point with electric field gradients (12 atoms, 256 k-points): 24 s on 4 vCPUs (Intel Xeon)."]}}